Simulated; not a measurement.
{"material": "AlN with Y on 8.33% of the cation sites, with the dopants in quasi-random arrangement 3, stress-free", "wanted": "its permittivity, stiffness and piezoelectric constants", "series": ["AlN with 4 Y on cation sites, in a cell of 48 formula units, stress-free: the dopants' arrangement changes", "AlN with 4 X on cation sites, in a cell of 48 formula units, with the dopants in quasi-random arrangement 3, stress-free: the element X changes", "AlN with n Y on cation sites, in a cell of 48 formula units, with the dopants in quasi-random arrangement 3, stress-free: the number n changes"], "method": "Plane-wave PAW DFT in our DFT code, at 0 K, in a neutral periodic cell of 48 formula units, Al44Y4N48, with a smooth cutoff centred at 570 eV (510 in HSE06). Structures were searched with the learned potential PET-MAD, and relaxed on the forces of r²SCAN+rVV10. The cations are in one fixed quasi-random arrangement. The cell's a and c are relaxed, and it keeps its hexagonal shape. Values in r²SCAN, PBEsol, LDA and HSE06 are each relaxed again in that functional, on its own lattice. Gaps are between the last filled and the first empty level on four k-points that include Γ, after a search for lower electronic states. Optical permittivities and Born charges are by perturbation theory, on k-points that our DFT code refines. The ions' harmonic response, the stiffness and the Berry phases are by finite differences on the k-point (¼, ¼, ¼), and in HSE06 on those four points.", "definitions": "Permittivities are relative and at fixed strain, stiffnesses are at fixed field, and piezoelectric constants are the proper ones. All are those of one domain, with no part from moving walls, hopping defects or a change of phase. Axis 3 is c, from a cation to the anion that it bonds along c, and the tensors are averaged about it. d33f = e33/C33 and e31f = e31 − e33·C13/C33 are a clamped film's, kt² = e33²/(e33² + ε₀·ε33·C33), and the sound speed is the longitudinal one at open circuit. The effective polar frequency is that at which one vibration with all the Born charges' strength would give the ions' part of the permittivity. The shifts are means along axis 3, for a field or a strain along it, and linearity is tested only there. Coordinations are Hoppe's effective ones.", "known_errors": ["Mean errors of r²SCAN+rVV10 against measurements at room temperature, with marks that were set beforehand: undoped wurtzites' stiffness, 5% on 15 values (mark 10%); undoped wurtzites' piezoelectric constants, 17% on 6 values (mark 20%); undoped wurtzites' static permittivity, 8% on 5 values (mark 15%); AlScN's stiffness, 5% on 14 values (mark 10%) and 8% on 6 changes with doping (mark 50%); AlScN's piezoelectric constants e, 10% on 11 values (mark 20%) and 22% on 2 changes with doping (mark 50%); AlScN's piezoelectric constants d, 13% on 7 values (mark 30%); d33 in wurtzite alloys other than AlScN, 57% on 4 values (mark 30%), which misses; their gain in d33, 37% on 6 changes with doping (mark 50%); AlN alloys' coupling, 36% on 7 values (mark 30%) and 65% on 2 changes with doping (mark 50%), which misses; AlN alloys' sound speed, 6% on 5 values (mark 7%) and 20% on 3 changes with doping (mark 50%); AlN alloys' static permittivity, 19% on 8 values (mark 20%); wurtzites' optical permittivity, 12% on 11 values (mark 10%) and 37% on 5 changes with doping (mark 50%), which misses.", "For AlN and its alloys alone, the sizes were off by these amounts: static permittivity −35 to +15% (9 values); constants e −13 to +24% (14 values); constants d −22 to +28% (9 values); coupling −4 to +94% (7 values); stiffness −16 to +14% (19 values); optical permittivity −6 to −3% (3 values).", "Most alloys' measured values are films' or resonators', and laboratories differ by up to about half, so that error may not all be the method's. Strained films, GaN's piezoelectric constants and hosts other than AlN, GaN and ZnO weren't checked against measurements.", "Against denser k-meshes, in three alloys, the semilocal permittivities, stiffnesses and e33 moved by 0.2% at most, and the shears' e by under 2%.", "In 8 polar cells VASP, along our DFT code's patterns of shifts, differed on average by 12.6% in the ions' part of ε33, 1.2% in e33 and 0.3% in C33.", "In 12 nitride alloys, the standard deviation between two or three quasi-random arrangements was 0 to 8% in e33, 1 to 12% in d33f and 0 to 5% in ε33."], "phases": {"wurtzite": {"static_permittivity_33": {"r²SCAN+rVV10": 10.14, "r²SCAN": 10.17, "PBEsol": 10.84, "LDA": 10.57, "HSE06": 10.12}, "static_permittivity_11": {"r²SCAN+rVV10": 8.47, "r²SCAN": 8.49, "PBEsol": 8.99, "LDA": 8.79, "HSE06": 8.38}, "optical_permittivity_33": {"r²SCAN+rVV10": 4.63, "r²SCAN": 4.62, "PBEsol": 5.06, "LDA": 4.96, "HSE06": 4.52}, "optical_permittivity_11": {"r²SCAN+rVV10": 4.47, "r²SCAN": 4.45, "PBEsol": 4.86, "LDA": 4.78, "HSE06": 4.36}, "e33_C_per_m2": {"r²SCAN+rVV10": 1.68, "r²SCAN": 1.63, "PBEsol": 1.76, "LDA": 1.83, "HSE06": 1.71}, "e31_C_per_m2": {"r²SCAN+rVV10": -0.66, "r²SCAN": -0.63, "PBEsol": -0.69, "LDA": -0.72, "HSE06": -0.66}, "e15_C_per_m2": {"r²SCAN+rVV10": -0.37, "r²SCAN": -0.35, "PBEsol": -0.39, "LDA": -0.41, "HSE06": -0.37}, "d33_pm_per_V": {"r²SCAN+rVV10": 7.3, "r²SCAN": 7.0, "PBEsol": 8.6, "LDA": 8.6, "HSE06": 7.5}, "d31_pm_per_V": {"r²SCAN+rVV10": -3.0, "r²SCAN": -2.9, "PBEsol": -3.6, "LDA": -3.6, "HSE06": -3.1}, "d15_pm_per_V": {"r²SCAN+rVV10": -3.5, "r²SCAN": -3.3, "PBEsol": -4.0, "LDA": -4.1, "HSE06": -3.4}, "d33f_pm_per_V": {"r²SCAN+rVV10": 5.11, "r²SCAN": 4.96, "PBEsol": 5.84, "LDA": 5.8, "HSE06": 5.26}, "e31f_C_per_m2": {"r²SCAN+rVV10": -1.25, "r²SCAN": -1.2, "PBEsol": -1.36, "LDA": -1.43, "HSE06": -1.28}, "thickness_coupling_kt2_percent": {"r²SCAN+rVV10": 8.7, "r²SCAN": 8.2, "PBEsol": 9.7, "LDA": 10.2, "HSE06": 9.1}, "C33_GPa": {"r²SCAN+rVV10": 328, "r²SCAN": 328, "PBEsol": 301, "LDA": 315, "HSE06": 324}, "C11_GPa": {"r²SCAN+rVV10": 356, "r²SCAN": 355, "PBEsol": 332, "LDA": 347, "HSE06": 356}, "C12_GPa": {"r²SCAN+rVV10": 139, "r²SCAN": 136, "PBEsol": 135, "LDA": 142, "HSE06": 139}, "C13_GPa": {"r²SCAN+rVV10": 117, "r²SCAN": 114, "PBEsol": 116, "LDA": 122, "HSE06": 118}, "C44_GPa": {"r²SCAN+rVV10": 106, "r²SCAN": 107, "PBEsol": 97, "LDA": 101, "HSE06": 107}, "sound_speed_along_c_km_per_s": {"r²SCAN+rVV10": 10.11, "r²SCAN": 10.1, "PBEsol": 9.77, "LDA": 9.9, "HSE06": 10.07}, "gap_eV": {"r²SCAN+rVV10": 4.29, "r²SCAN": 4.31, "PBEsol": 3.61, "LDA": 3.85, "HSE06": 5.08}, "lattice_constants_A": {"r²SCAN+rVV10": [3.163, 5.031], "r²SCAN": [3.167, 5.039], "PBEsol": [3.171, 5.036], "LDA": [3.146, 4.995], "HSE06": [3.164, 5.024]}, "what_explains_them_in_r²SCAN+rVV10": {"c_over_a": 1.591, "mean_u": 0.3835, "least_and_most_buckling_of_a_column_A": [0.43, 0.65], "volume_per_cation_site_A3": 21.79, "density_g_per_cm3": 3.517, "by_element": {"Al": {"coordination": 4.0, "bond_A": 1.9, "bader_charge_e": 2.5, "born_charge_11_33_e": [2.56, 2.7], "shift_against_N_pm_per_MV_per_cm": 0.23, "shift_against_N_pm_per_percent_of_strain": 0.89}, "Y": {"coordination": 4.0, "bond_A": 2.181, "bader_charge_e": 1.96, "born_charge_11_33_e": [3.17, 3.34], "shift_against_N_pm_per_MV_per_cm": 0.36, "shift_against_N_pm_per_percent_of_strain": 2.65}, "N": {"coordination": 3.8, "bond_A": 1.907, "bader_charge_e": -2.45, "born_charge_11_33_e": [-2.61, -2.76]}}, "largest_shear_stress_that_the_held_shape_leaves_GPa": 0.3, "effective_polar_frequency_11_33_per_cm": [637, 574], "ions'_part_of_the_permittivity_33": {"linear": 5.51, "between fields of ±1 MV/cm": 5.5}, "with_the_ions_clamped": {"e33_C_per_m2": -0.47, "C33_GPa": 436}, "ions'_part_of_e33_C_per_m2": {"linear": 2.15, "between strains of ±0.5%": 2.15}}}}, "changes": {"from": "AlN with Y on 8.33% of the cation sites, stress-free", "the wurtzite phase's static permittivity along c": {"r²SCAN+rVV10": -0.12, "r²SCAN": -0.12, "PBEsol": -0.12, "LDA": -0.12, "HSE06": -0.12, "methods_agree_on_the_sign": "yes"}, "the wurtzite phase's e33, in C/m²": {"r²SCAN+rVV10": -0.03, "r²SCAN": -0.03, "PBEsol": -0.04, "LDA": -0.04, "HSE06": -0.03, "methods_agree_on_the_sign": "yes"}, "the wurtzite phase's d33 with its plane clamped, in pm/V": {"r²SCAN+rVV10": -0.09, "r²SCAN": -0.09, "PBEsol": -0.15, "LDA": -0.14, "HSE06": -0.09, "methods_agree_on_the_sign": "yes"}, "the wurtzite phase's thickness coupling kt², in %": {"r²SCAN+rVV10": -0.2, "r²SCAN": -0.2, "PBEsol": -0.3, "LDA": -0.3, "HSE06": -0.2, "methods_agree_on_the_sign": "yes"}, "the wurtzite phase's C33, in GPa": {"r²SCAN+rVV10": -1, "r²SCAN": 0, "PBEsol": 0, "LDA": 0, "HSE06": -1, "methods_agree_on_the_sign": "too close to tell"}}, "r²SCAN+rVV10_structure_of_the_wurtzite_phase": {"cell_A": [[9.488, 0.0, 0.0], [0.0, 10.956, 0.0], [0.0, 0.0, 10.062]], "fractional_positions": {"Al": "0.9958 0.0029 0.9929; 0.1633 0.2492 0.9998; 0.9900 0.1705 0.2479; 0.1622 0.4083 0.2487; 0.9958 0.9997 0.5063; 0.1642 0.2568 0.4974; 0.9990 0.1688 0.7483; 0.1639 0.4150 0.7499; 0.0002 0.4975 0.0003; 0.1628 0.7424 0.9913; 0.9944 0.6588 0.2510; 0.9972 0.4990 0.4998; 0.1599 0.7454 0.5128; 0.9971 0.6629 0.7509; 0.1642 0.9173 0.7612; 0.3371 0.0028 0.9968; 0.5025 0.2583 0.9992; 0.3391 0.1774 0.2425; 0.5035 0.4122 0.2491; 0.4997 0.2598 0.4995; 0.3328 0.1712 0.7566; 0.5010 0.4171 0.7502; 0.3310 0.4915 0.9950; 0.5027 0.7470 0.9949; 0.5126 0.9185 0.2547; 0.3314 0.4985 0.5077; 0.5061 0.7446 0.5088; 0.3342 0.6641 0.7515; 0.4981 0.9137 0.7527; 0.8330 0.2580 0.9985; 0.6683 0.1705 0.2582; 0.8294 0.4180 0.2500; 0.6713 0.9992 0.5014; 0.8337 0.2515 0.5006; 0.6665 0.1727 0.7444; 0.8332 0.4172 0.7498; 0.6671 0.5016 0.9987; 0.8399 0.7446 0.9997; 0.6731 0.6695 0.2491; 0.8298 0.9173 0.2589; 0.6683 0.5007 0.4999; 0.8339 0.7476 0.4996; 0.6696 0.6649 0.7510; 0.8373 0.9117 0.7447", "Y": "0.1575 0.9188 0.2318; 0.3339 0.0059 0.4987; 0.3405 0.6572 0.2475; 0.6719 0.0017 0.9996", "N": "0.9669 0.0145 0.1776; 0.1600 0.2435 0.1886; 0.9994 0.1660 0.4404; 0.1636 0.4212 0.4400; 0.0010 0.0020 0.6950; 0.1665 0.2496 0.6889; 0.9968 0.1694 0.9374; 0.1629 0.4132 0.9386; 0.9967 0.4941 0.1911; 0.1481 0.7309 0.1742; 0.9981 0.6626 0.4422; 0.1456 0.9042 0.4511; 0.9994 0.4983 0.6893; 0.1643 0.7498 0.7043; 0.9988 0.6588 0.9375; 0.1661 0.9179 0.9559; 0.3595 0.0120 0.1900; 0.5096 0.2515 0.1884; 0.3333 0.1953 0.4288; 0.5009 0.4240 0.4404; 0.3308 0.0023 0.7162; 0.4968 0.2518 0.6887; 0.3349 0.1721 0.9456; 0.5013 0.4207 0.9381; 0.3321 0.4689 0.1810; 0.5242 0.7624 0.1804; 0.3318 0.6671 0.4685; 0.5199 0.9029 0.4421; 0.3318 0.4966 0.6962; 0.5027 0.7475 0.6969; 0.3343 0.6604 0.9457; 0.4835 0.9058 0.9352; 0.6713 0.0061 0.2182; 0.8282 0.2556 0.1905; 0.6647 0.1699 0.4487; 0.8319 0.4161 0.4402; 0.6668 0.0005 0.6972; 0.8350 0.2523 0.6884; 0.6672 0.1906 0.9300; 0.8341 0.4210 0.9398; 0.6647 0.5034 0.1902; 0.8370 0.7514 0.1928; 0.6688 0.6641 0.4402; 0.8352 0.9153 0.4485; 0.6670 0.4994 0.6903; 0.8337 0.7462 0.6876; 0.6708 0.6661 0.9397; 0.8551 0.9011 0.9282"}}, "run_times": ["one phase's search with PET-MAD, and its r²SCAN+rVV10 relaxations in our DFT code, 2 runs (96 atoms): 351 to 361 s each on 8 vCPUs (Intel Xeon).", "r²SCAN+rVV10 relaxations and responses to fields and strains, for 1 phase, in our DFT code (96 atoms): 974 s on 16 vCPUs (Intel Xeon).", "the phases relaxed again in r²SCAN, in our DFT code, with steps from PET-MAD (96 atoms): 65 s on 8 vCPUs (Intel Xeon).", "r²SCAN relaxations and responses to fields and strains, for 1 phase, in our DFT code (96 atoms): 377 s on 16 vCPUs (Intel Xeon).", "the phases relaxed again in PBEsol, in our DFT code, with steps from PET-MAD (96 atoms): 58 s on 8 vCPUs (Intel Xeon).", "PBEsol relaxations and responses to fields and strains, for 1 phase, in our DFT code (96 atoms): 463 s on 16 vCPUs (Intel Xeon).", "the phases relaxed again in LDA, in our DFT code, with steps from PET-MAD (96 atoms): 60 s on 8 vCPUs (Intel Xeon).", "LDA relaxations and responses to fields and strains, for 1 phase, in our DFT code (96 atoms): 406 s on 16 vCPUs (Intel Xeon).", "HSE06 relaxations and responses to fields and strains, for 1 phase, in our DFT code (96 atoms): 5,428 s on 16 vCPUs (Intel Xeon)."]}